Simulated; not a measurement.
{"formula": "Y2O3", "space_group": "P-3m1", "property": "surface energy and band edges", "of": {"face": "(0 1 -1 1)", "termination": "O, with Y at 0.64 Å beneath it as cut"}, "method": {"name": "r²SCAN on a slab, with HSE06 for the band edges that are marked so", "program": "dft", "known_error": "In our tests on ten faces, ionisation energies were on average 0.4 eV off in HSE06 and 0.8 in r²SCAN, and up to 1.1 and 1.7 too low (MgO), and seven faces' affinities 0.3 and 0.4 eV off on average, and up to 0.9 and 1.2; the surface energy is untested."}, "notes": ["The band edges are the crystal's own, and leave out the face's states in the gap.", "The cut breaks 16.5 Y–O (2.20 to 2.56 Å) bonds per nm², for the two new faces together.", "The slab is bare and stoichiometric. A learned potential (PET-OMat) chose its cut and starting positions, from which r²SCAN relaxed it, with its middle held. A reconstruction may have been missed.", "The remaining notes are on the crystal's structure and ground state.", "The gap in r²SCAN is typically 20 to 30% too narrow, by our tests."], "caution": "Some of these results are doubtful; see the notes after them.", "values": {"surface_energy_J_per_m2": 1.04, "ionisation_energy_eV": 5.68, "electron_affinity_eV": 1.0, "ionisation_energy_hse06_eV": 6.34, "electron_affinity_hse06_eV": 0.6, "gap_at_face_eV": 4.36, "empty_surface_states_below_conduction_bottom_eV": 0.33, "tensile_surface_stress_averaged_over_directions_N_per_m": 2.4, "outer_atoms_move_out_from_slab_middle_A": {"O": 0.0}}, "measured": ["Measured on Y2O3 (Ia-3): electron affinity 1.84 eV.", "Measured on Y2O3 (cubic, Ia-3): mean surface energy 1.66 J/m² (surface enthalpy)."], "structure": {"cell": {"a": 3.656, "c": 5.847}, "sites": [["Y", "2d", "1/3", "2/3", 0.2492], ["O", "1a", 0, 0, 0], ["O", "2d", "1/3", "2/3", 0.6467]], "relaxed_in": "r²SCAN", "starting_structure": "a calculated one from the Open Quantum Materials Database", "slab": {"atoms": 40, "thickness_A": 22.3, "surface_cell": {"a": 3.66, "b": 6.9, "gamma": 105.4}}}, "ground_state": {"method": "r²SCAN", "program": "dft", "energy_above_hull_meV_per_atom": 55, "magnetic_order": "none"}, "notes_on_the_results": {"notes": ["The lowest of the face's empty states lies only 1.32 eV under the vacuum level, and so may reach well outside the face.", "The remaining notes are on the crystal's structure and ground state.", "The crystal lies 55 meV per atom above another structure of this formula, a measured one (COD 1513300) in space group Ia-3."]}, "run_times": {"this_property": ["The learned potential PET-OMat, first guess at the structure, which DFT may not use (5 atoms): 11 s on 4 vCPUs (AMD EPYC).", "The learned potential PET-OMat, screening and relaxations of candidate slabs, 3 runs (at most 128 atoms): from 35 s (1 face) to 2.1 min (12 faces) on 16 vCPUs, summing to 4.1 min.", "r²SCAN relaxation in a fixed cell, 2 runs (25 k-points, cell with vacuum): 8 s (15 atoms, 4 steps) and 8 s (20 atoms, 2 steps) on 4 vCPUs (AMD EPYC).", "r²SCAN relaxation in a fixed cell, 4 runs (cell with vacuum): from 13 s (30 atoms, 15 k-points, 6 steps) to 39 s (80 atoms, 10 k-points, 5 steps) on 16 vCPUs (AMD EPYC), summing to 92 s.", "r²SCAN single point, 8 runs: from 3 s (5 atoms, 180 k-points) to 25 s (30 atoms, 18 k-points, cell with vacuum) on 4 vCPUs (AMD EPYC), summing to 73 s.", "r²SCAN single point, 4 runs (cell with vacuum): from 12 s (60 atoms, 4 k-points) to 36 s (80 atoms, 12 k-points) on 16 vCPUs (AMD EPYC), summing to 87 s.", "r²SCAN single point with band energies, 3 runs: from 4 s (5 atoms, 100 k-points, bands at 1 k-point) to 13 s (20 atoms, 36 k-points, bands at 16 k-points, cell with vacuum) on 4 vCPUs (AMD EPYC), summing to 21 s.", "r²SCAN single point with band energies, 2 runs (cell with vacuum): 27 s (40 atoms, 18 k-points, bands at 32 k-points) and 82 s (80 atoms, 12 k-points, bands at 26 k-points) on 16 vCPUs (AMD EPYC).", "HSE06 single point with band energies (5 atoms, 100 k-points, bands at 2 k-points): 6 s on 16 vCPUs (AMD EPYC).", "HSE06 single point, 3 runs (cell with vacuum): from 19 s (15 atoms, 16 k-points) to 14 min (60 atoms, 4 k-points) on 16 vCPUs (AMD EPYC), summing to 18 min.", "Together these used 7.2 vCPU-hours.", "These runs were for 3 cuts of its faces together."]}}